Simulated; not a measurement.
{"material": "amorphous SiO₂/largely crystalline HfO₂ with an oxide layer of 50% Ce and 50% Y", "family": "dipole layers between amorphous silica and largely crystalline hafnia", "design": {"dopant": "Y", "codopant": "Ce", "share": 50}, "added_cations_1e14_per_cm2": {"Ce": 3.63, "Y": 3.63}, "method": "Learned potentials made this structure. NEP89 quenched the two films, and PET-MAD relaxed them, and then, with every mass set to 25 u, melted the middle of the stack at 5000 K, held it at 3200 K for 4.5 ps, cooled it to 1400 K in 9 ps and then to 100 K, and relaxed it. r²SCAN at 500 eV (PAW, Γ point, dipole correction) then relaxed it for up to 12 steps, towards 0.12 eV/Å. Atoms tagged 0 stayed where the potentials put them, and those tagged 2 moved as one body. The undoped stacks' and crystalline oxides' values were calculated beforehand in the DFT code, with the same PAW files. A threshold shift is the vacuum step of a blank, which is the same stack with a layer of HfO₂, less this stack's.", "check_against_measurements": "This method missed its check: for six elements, differences between mean shifts were 0.32 V off, where 0.25 was allowed and predicting no change gives 0.44. That supports a large change's direction, and not its size. The other quantities are unchecked. No measured shift was compared for Ce. Measured with Y alone, in other stacks: −0.14 V for 0.1 nm of its oxide, and −0.22 V for 0.7 nm (Zheng et al., IEEE Transactions on Electron Devices, 2022).", "limits": "There is no silicon channel, gate metal or fixed charge, and the layer was put at the interface by hand. The potentials have no explicit long-range electrostatics. PET-MAD's energies favour large dipoles more than r²SCAN's do, so it probably exaggerates differences between layers. The slab's free faces can set its gap. The melt's height is fixed by an assumed volume for each oxide, which the added thickness mostly repeats.", "note": "This is one small glass. Its step scatters from glass to glass by 0.6 to 1.2 V, depending on the layer, so only the mean of many is a prediction. A state's shares are as the DFT code divides it among the atoms, and another division would give other shares.", "zero_of_the_shifts": "The blank only adds HfO₂ to HfO₂, which should shift nothing, yet its vacuum step lies 0.26 ± 0.05 V from that of the stack with no layer, for an unknown cause. So the zero of these shifts is unsure by about that much, and those from the blank were mostly more negative than the measured ones.", "threshold_shift_of_all_cells_V": {"mean": -0.413, "standard_error": 0.062, "cells": 125, "mean_from_the_stack_with_no_layer": -0.145}, "r2SCAN": {"vacuum_step_hafnia_less_silica_eV": -1.386, "slab_gap_eV": 1.869, "highest_filled_state_shares": {"Si": 0.0, "O": 0.95, "Hf": 0.04, "Y": 0.0, "Ce": 0.0}, "lowest_empty_state_shares": {"Si": 0.0, "O": 0.03, "Hf": 0.0, "Y": 0.0, "Ce": 0.97}, "threshold_shift_V": -0.756, "largest_force_left_eV_per_angstrom": 0.092, "dopants": {"Ce": {"effective_coordination_number": 4.79, "oxygen_bond_angstrom": 2.194, "share_of_its_oxygens_on_Si": 0.41, "share_of_its_oxygens_on_Hf": 0.41}, "Y": {"effective_coordination_number": 4.97, "oxygen_bond_angstrom": 2.276, "share_of_its_oxygens_on_Si": 0.5, "share_of_its_oxygens_on_Hf": 0.35}}, "Si_O_Si_bridges": 41, "oxygens_on_one_Si": 14, "O_O_bonds": 0}, "structure_from_the_learned_potentials": {"cell_angstrom": [10.5, 10.5, 30.0], "elements": "Si Si O O O Si O Si Si O O Si O O Si O O O O O O Si O O Si Si Si Si O O O Si O O O O Si O Si O O O O O Si O O O Si O O Si O Si O O Si O O O Si O Si O O O O O Si O Si O Hf O Hf O O O O O O O O O Hf Hf Hf Hf O O O O O O O Hf Hf Hf O O O O O Hf Hf O O O O Hf O Hf O O O Hf O Hf Hf O Hf O O Hf O O O O Hf Hf Hf O Hf O O O O O Hf O Hf O O O Y Y Ce Y O O Ce O O O Y O O O O O O O Ce O O Ce", "tags": "1101001110111000010010110100001001100010000000110111110001011111001110111111111111212121212221121122212222212222121221221212122121211121211112221111111111111111111111", "positions_angstrom": [[8.684, 5.242, 13.254], [6.735, 8.149, 9.537], [6.332, 1.3, 5.476], [4.551, 1.737, 12.181], [5.314, 8.679, 8.683], [4.929, 1.329, 6.33], [4.19, 9.102, 14.983], [7.918, 3.677, 10.8], [1.344, 0.822, 13.403], [9.841, 3.925, 7.203], [8.056, 5.061, 11.689], [6.348, 9.382, 12.243], [0.757, 3.564, 11.804], [1.359, 10.039, 5.723], [8.41, 9.022, 7.67], [3.289, 8.158, 5.903], [5.456, 6.79, 6.699], [8.933, 2.537, 11.255], [3.045, 9.826, 7.916], [9.927, 9.384, 7.241], [4.248, 6.012, 10.724], [8.284, 3.799, 7.665], [2.805, 2.57, 10.485], [6.98, 4.801, 17.816], [10.483, 0.13, 6.368], [7.811, 3.521, 17.287], [7.74, 1.018, 6.25], [6.879, 6.454, 7.394], [4.402, 2.863, 6.41], [0.426, 1.409, 7.238], [10.348, 1.246, 12.894], [3.821, 6.833, 6.682], [3.861, 0.31, 5.639], [7.197, 2.814, 15.946], [6.697, 1.804, 13.681], [8.003, 7.577, 7.065], [0.567, 2.962, 7.629], [3.082, 6.84, 8.16], [1.53, 3.576, 10.372], [7.867, 2.301, 7.237], [8.279, 9.181, 9.262], [9.19, 0.723, 5.497], [6.716, 6.516, 9.013], [3.444, 5.372, 6.056], [4.472, 10.071, 8.689], [1.948, 3.514, 7.055], [6.756, 0.334, 11.556], [4.034, 0.196, 10.108], [2.856, 9.693, 6.285], [0.922, 2.507, 18.704], [6.456, 3.103, 11.291], [3.364, 5.718, 9.411], [6.677, 8.196, 11.133], [6.159, 1.707, 12.162], [8.104, 3.951, 9.257], [0.556, 2.949, 9.247], [3.469, 4.04, 7.005], [1.341, 9.858, 14.113], [7.447, 10.14, 7.032], [9.348, 3.842, 17.091], [5.897, 2.58, 14.903], [2.275, 0.48, 12.071], [10.003, 2.749, 12.448], [7.399, 5.835, 14.011], [3.98, 4.497, 8.51], [5.157, 0.792, 7.863], [1.931, 5.089, 9.961], [7.001, 9.09, 13.665], [3.402, 1.235, 11.168], [7.414, 4.981, 6.969], [0.492, 6.394, 14.695], [10.02, 6.165, 13.399], [7.714, 6.509, 20.428], [4.815, 6.381, 16.311], [7.727, 1.336, 20.39], [2.395, 5.258, 20.7], [9.371, 7.828, 20.911], [2.197, 0.752, 16.568], [2.447, 8.684, 17.095], [9.08, 9.245, 17.13], [9.365, 2.538, 20.829], [9.389, 0.074, 20.63], [2.399, 9.527, 24.515], [5.889, 7.839, 20.852], [2.396, 2.843, 22.99], [2.429, 3.799, 19.154], [5.896, 8.092, 22.995], [9.332, 9.133, 19.215], [4.147, 6.689, 22.509], [6.011, 2.629, 20.826], [9.398, 9.523, 24.52], [7.646, 9.211, 22.703], [2.396, 1.467, 24.462], [0.439, 7.772, 18.858], [4.167, 2.554, 18.961], [4.149, 0.178, 24.087], [2.338, 9.051, 19.129], [5.736, 3.852, 19.173], [2.397, 6.717, 24.465], [0.647, 9.21, 22.7], [0.65, 6.69, 22.509], [5.097, 1.436, 15.77], [0.647, 3.96, 22.697], [5.897, 2.844, 22.99], [7.648, 0.176, 24.088], [2.394, 4.276, 24.516], [7.645, 6.691, 22.509], [2.375, 0.061, 20.531], [4.146, 1.44, 22.506], [7.647, 5.427, 24.088], [0.649, 1.439, 22.504], [9.397, 2.843, 22.989], [9.358, 5.545, 19.759], [5.898, 4.272, 24.519], [5.834, 0.071, 20.52], [4.146, 5.427, 24.091], [7.648, 1.439, 22.505], [5.88, 9.084, 19.095], [0.648, 5.426, 24.088], [9.397, 6.714, 24.463], [0.594, 1.305, 20.308], [4.147, 3.961, 22.702], [4.15, 7.802, 18.949], [9.397, 8.093, 22.994], [2.374, 2.56, 20.867], [4.15, 9.213, 22.698], [9.397, 1.463, 24.458], [6.018, 5.322, 20.502], [2.398, 8.093, 22.993], [4.098, 1.136, 20.392], [0.648, 0.178, 24.086], [1.274, 5.456, 18.486], [4.153, 6.445, 20.416], [7.634, 10.4, 18.854], [5.896, 9.521, 24.524], [4.721, 9.409, 12.284], [9.398, 4.274, 24.517], [4.131, 5.103, 18.812], [4.01, 10.375, 16.503], [5.988, 9.39, 16.961], [0.678, 6.391, 20.364], [5.898, 1.461, 24.457], [7.648, 3.961, 22.7], [5.894, 6.712, 24.465], [5.518, 5.264, 12.536], [6.111, 7.709, 15.096], [0.971, 2.675, 16.264], [7.724, 0.395, 16.707], [0.715, 5.112, 15.69], [2.0, 6.875, 14.356], [3.193, 8.406, 13.231], [9.886, 1.059, 16.139], [7.376, 2.422, 18.478], [10.275, 7.416, 15.741], [9.895, 5.943, 17.468], [5.219, 3.859, 14.242], [4.086, 10.305, 18.628], [2.337, 7.799, 20.788], [9.274, 3.715, 13.561], [4.788, 6.963, 13.509], [1.784, 2.088, 14.287], [7.617, 7.774, 18.899], [3.009, 6.034, 16.728], [0.589, 10.249, 18.765], [2.665, 3.802, 17.006], [0.549, 9.655, 16.299]]}, "structure_after_r2SCAN": {"cell_angstrom": [10.5, 10.5, 30.0], "elements": "Si Si O O O Si O Si Si O O Si O O Si O O O O O O Si O O Si Si Si Si O O O Si O O O O Si O Si O O O O O Si O O O Si O O Si O Si O O Si O O O Si O Si O O O O O Si O Si O Hf O Hf O O O O O O O O O Hf Hf Hf Hf O O O O O O O Hf Hf Hf O O O O O Hf Hf O O O O Hf O Hf O O O Hf O Hf Hf O Hf O O Hf O O O O Hf Hf Hf O Hf O O O O O Hf O Hf O O O Y Y Ce Y O O Ce O O O Y O O O O O O O Ce O O Ce", "tags": "1101001110111000010010110100001001100010000000110111110001011111001110111111111111212121212221121122212222212222121221221212122121211121211112221111111111111111111111", "positions_angstrom": [[8.645, 5.223, 13.229], [6.741, 8.148, 9.531], [6.332, 1.3, 5.476], [4.538, 1.714, 12.177], [5.314, 8.679, 8.683], [4.929, 1.329, 6.33], [4.13, 9.084, 14.918], [7.889, 3.657, 10.785], [1.323, 0.809, 13.341], [9.841, 3.925, 7.203], [8.025, 5.034, 11.673], [6.349, 9.377, 12.222], [0.731, 3.558, 11.792], [1.359, 10.039, 5.723], [8.41, 9.022, 7.67], [3.289, 8.158, 5.903], [5.456, 6.79, 6.699], [8.903, 2.519, 11.242], [3.045, 9.826, 7.916], [9.927, 9.384, 7.241], [4.248, 6.022, 10.707], [8.284, 3.799, 7.665], [2.811, 2.596, 10.482], [6.974, 4.82, 17.727], [10.483, 0.13, 6.368], [7.793, 3.525, 17.208], [7.74, 1.018, 6.25], [6.879, 6.454, 7.394], [4.402, 2.863, 6.41], [0.426, 1.409, 7.238], [10.319, 1.228, 12.859], [3.821, 6.833, 6.682], [3.861, 0.31, 5.639], [7.166, 2.814, 15.881], [6.696, 1.802, 13.634], [8.003, 7.577, 7.065], [0.567, 2.962, 7.629], [3.082, 6.84, 8.16], [1.522, 3.582, 10.37], [7.867, 2.301, 7.237], [8.279, 9.181, 9.262], [9.19, 0.723, 5.497], [6.716, 6.516, 9.013], [3.444, 5.372, 6.056], [4.472, 10.071, 8.689], [1.948, 3.514, 7.055], [6.75, 0.322, 11.52], [4.024, 0.204, 10.096], [2.856, 9.693, 6.285], [0.915, 2.512, 18.602], [6.423, 3.079, 11.242], [3.361, 5.718, 9.403], [6.689, 8.185, 11.129], [6.144, 1.692, 12.123], [8.104, 3.951, 9.257], [0.556, 2.949, 9.247], [3.469, 4.04, 7.005], [1.33, 9.839, 14.038], [7.447, 10.14, 7.032], [9.33, 3.835, 17.0], [5.873, 2.566, 14.845], [2.247, 0.481, 12.01], [9.975, 2.738, 12.427], [7.362, 5.81, 13.989], [3.98, 4.497, 8.51], [5.157, 0.792, 7.863], [1.928, 5.098, 9.966], [6.985, 9.102, 13.657], [3.392, 1.245, 11.148], [7.414, 4.981, 6.969], [0.474, 6.354, 14.625], [9.975, 6.16, 13.347], [7.695, 6.52, 20.335], [4.818, 6.35, 16.273], [7.703, 1.344, 20.293], [2.37, 5.255, 20.616], [9.339, 7.839, 20.809], [2.181, 0.748, 16.477], [2.437, 8.692, 17.014], [9.045, 9.234, 17.027], [9.344, 2.542, 20.724], [9.363, 0.077, 20.526], [2.371, 9.52, 24.416], [5.876, 7.841, 20.751], [2.369, 2.836, 22.891], [2.419, 3.806, 19.068], [5.868, 8.084, 22.896], [9.307, 9.135, 19.113], [4.119, 6.681, 22.41], [5.977, 2.632, 20.724], [9.37, 9.516, 24.421], [7.619, 9.203, 22.604], [2.368, 1.459, 24.363], [0.414, 7.778, 18.752], [4.156, 2.566, 18.861], [4.121, 0.17, 23.988], [2.313, 9.063, 19.048], [5.717, 3.873, 19.082], [2.369, 6.71, 24.366], [0.619, 9.203, 22.6], [0.622, 6.682, 22.409], [5.097, 1.404, 15.701], [0.619, 3.953, 22.598], [5.869, 2.836, 22.891], [7.62, 0.169, 23.989], [2.367, 4.268, 24.417], [7.618, 6.683, 22.41], [2.357, 0.066, 20.443], [4.118, 1.432, 22.407], [7.62, 5.419, 23.989], [0.622, 1.431, 22.405], [9.37, 2.835, 22.89], [9.341, 5.557, 19.672], [5.871, 4.264, 24.42], [5.814, 0.072, 20.434], [4.119, 5.42, 23.991], [7.621, 1.431, 22.406], [5.864, 9.093, 19.013], [0.62, 5.419, 23.988], [9.37, 6.706, 24.363], [0.572, 1.303, 20.206], [4.12, 3.954, 22.602], [4.123, 7.82, 18.872], [9.37, 8.085, 22.895], [2.354, 2.564, 20.765], [4.122, 9.206, 22.599], [9.369, 1.455, 24.359], [6.002, 5.33, 20.405], [2.37, 8.086, 22.893], [4.084, 1.148, 20.293], [0.62, 0.17, 23.987], [1.261, 5.466, 18.396], [4.132, 6.454, 20.318], [7.604, 10.416, 18.751], [5.869, 9.514, 24.425], [4.722, 9.398, 12.251], [9.37, 4.266, 24.418], [4.107, 5.115, 18.729], [3.982, 10.363, 16.436], [5.959, 9.379, 16.872], [0.667, 6.4, 20.272], [5.87, 1.454, 24.358], [7.62, 3.954, 22.601], [5.867, 6.705, 24.366], [5.488, 5.253, 12.51], [6.048, 7.724, 15.063], [0.942, 2.67, 16.187], [7.701, 0.382, 16.59], [0.686, 5.054, 15.586], [1.975, 6.835, 14.264], [3.162, 8.393, 13.156], [9.872, 1.037, 16.033], [7.365, 2.444, 18.403], [10.31, 7.378, 15.701], [9.874, 5.928, 17.412], [5.174, 3.835, 14.193], [4.069, 10.323, 18.55], [2.302, 7.801, 20.689], [9.245, 3.701, 13.543], [4.735, 6.939, 13.478], [1.774, 2.073, 14.216], [7.597, 7.778, 18.8], [2.981, 6.018, 16.61], [0.564, 10.26, 18.67], [2.663, 3.838, 16.916], [0.527, 9.635, 16.212]]}, "run_times": ["melt and quench of 2 cells with the learned potential PET-MAD, 64 runs (166 atoms): 2,122 to 6,489 s each on 4 vCPUs (AMD EPYC, Intel Xeon).", "r²SCAN relaxation, 128 runs (166 atoms): 437 to 18,633 s each on 16 vCPUs (AMD EPYC, Intel Xeon).", "HSE06 single point, 4 runs (166 atoms): 492 to 839 s each on 16 vCPUs (AMD EPYC)."]}